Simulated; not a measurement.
{"formula": "AgInCl4", "space_group": "P-42c", "property": "electric field gradients and quadrupole couplings", "method": {"name": "r²SCAN+rVV10", "program": "dft", "known_error": "In our tests on 74 crystals, 83 quadrupole couplings of various elements lay typically 10% from the measured ones, and within 25% four times in five, though small ones can be far off."}, "notes": ["The gradients are for atoms at rest. Vzz is the tensor's principal value of largest size. A coupling is the size of eQVzz/h, for the isotope's tabulated quadrupole moment Q (Stone, IAEA, INDC(NDS)-0833, 2021).", "Spin–orbit coupling is left out, which can move the gradients at and beside In. In our tests it moved some heavy elements' by next to nothing, and Bi's in Bi₂Se₃ by over half.", "The remaining notes are on the crystal's structure and ground state.", "r²SCAN+rVV10 puts Cu's and Ag's filled d levels too high, so such a compound's gap is typically 1 to 2 eV too narrow, and can close."], "values": {"sites": {"Ag": {"Vzz_1e21_V_per_m2": -2.87, "asymmetry": 0.0}, "In": {"Vzz_1e21_V_per_m2": 2.56, "asymmetry": 0.52, "isotope": "115In", "quadrupole_coupling_size_MHz": 47.8, "highest_NQR_line_MHz": 7.79}, "Cl": {"Vzz_1e21_V_per_m2": 15.2, "asymmetry": 0.59, "Vzz_axis": "towards a neighbouring In", "isotope": "35Cl", "quadrupole_coupling_size_MHz": 30.1, "highest_NQR_line_MHz": 15.9}}}, "structure": {"cell": {"a": 5.374, "c": 11.848}, "sites": [["Ag", "2e", 0, 0, 0], ["In", "2b", 0.5, 0, 0.25], ["Cl", "8n", 0.27, 0.2591, 0.6337]], "relaxed_in": "r²SCAN+rVV10", "starting_structure": "a calculated one, made by putting other elements into a structure from the Materials Project or the Crystallography Open Database and relaxing it with the learned potential PET-OMat"}, "ground_state": {"method": "r²SCAN+rVV10", "program": "dft", "energy_above_hull_meV_per_atom": 97, "magnetic_order": "none"}, "notes_on_the_results": {"notes": ["By Löwdin's projections, Cl's p orbital along the axis of Vzz holds 1.65 electrons, and the two across it 1.90 each on average. These counts move charge from anions to cations, so they compare only between sites with like neighbours, and to about 0.03 electron. In our tests such counts followed large changes of a gradient, but not always those of about 10%."]}, "run_times": {"this_property": ["r²SCAN+rVV10 single point with electric field gradients (12 atoms, 128 k-points): 37 s on 4 vCPUs (Intel Xeon).", "r²SCAN+rVV10 single point (12 atoms, 128 k-points): 55 s on 4 vCPUs (Intel Xeon).", "Together these used 6.1 vCPU-minutes."]}}